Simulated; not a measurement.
{"formula": "LaYPd2", "space_group": "Amm2", "property": "orbital make-up of the electronic states", "method": {"name": "r²SCAN, with Löwdin's projections of the states", "program": "our DFT code", "known_error": "In our tests on 61 crystals, our DFT code and VASP agreed within 0.05 eV on a centre and 1 point on a share nine times in ten, but another choice of orbitals often changes a share by 10 to 60% of itself, and typically moves a centre by 0.1 eV, or by 0.3 for an early metal's d and 0.7 for a metal's p."}, "notes": ["Our DFT code projects the states on free atoms' orbitals, made orthogonal by Löwdin's method, and our own script averages over energy, so counts and shares are approximate.", "A shell's centre is the mean energy of the middle 80% of its filled states, over all its element's atoms, and its marks are the means around their 10% and 90% points. Its count includes its share of the bonds, so a formally empty shell has one too.", "Energies are from the Fermi level, and states are counted down to −12 eV, or −17 for La 5d and Y 4d. A shell may have gaps between its marks, so its centre is a mean and needn't be a level. Weight in a distant band can pull a mark far out, and the centre too.", "Densities of states are of both spins, and are converged to about 5%, except beside narrow peaks and in dips. Those at the Fermi level are averaged over about 0.1 eV, so beside a steep edge they take in its tail.", "The rest of the states lies in shells that aren't named, such as most elements' outer s, or in no orbital, as between the atoms. Most metals' empty p shells aren't projected on, so their neighbours' counts and shares take in part of that weight.", "The d shells of La and Y are wide enough to take in part of the neighbours' states, so their weight in the filled states and at the Fermi level can be too high.", "The f shell of La is empty in the free atom, so its count is mixed in from other states, and its weight in the filled states and at the Fermi level depends much on the projection."], "caution": "The crystal's structure or ground state is in some doubt; see the notes after the results.", "values": {"filled_shells": {"La 5d": {"electrons_per_atom": 2.2, "centre_eV": -2.3, "lower_mark_eV": -4.2, "upper_mark_eV": -0.3}, "La 4f": {"electrons_per_atom": 0.2, "centre_eV": -2.31, "lower_mark_eV": -4.0, "upper_mark_eV": -0.2}, "Y 4d": {"electrons_per_atom": 1.8, "centre_eV": -2.09, "lower_mark_eV": -4.1, "upper_mark_eV": -0.2}, "Pd 4d": {"electrons_per_atom": 9.3, "centre_eV": -3.41, "lower_mark_eV": -4.2, "upper_mark_eV": -2.5}}, "states_at_the_fermi_level_per_eV_per_atom": 0.62, "mean_states_per_eV_per_atom_in_ranges_from_the_fermi_level": {"−1.5 to 0 eV": 0.42, "−0.3 to 0 eV": 0.65, "0 to 0.3 eV": 0.65, "0 to 1.5 eV": 0.9}, "shares_at_the_fermi_level_percent": {"Y 4d": 33, "La 5d": 31, "Pd 4d": 7, "La 4f": 3, "the rest": 25}, "states_at_the_fermi_level_per_eV_per_atom_of_its_element": {"La 5d": 0.77, "La 4f": 0.085, "Y 4d": 0.81, "Pd 4d": 0.092}}, "structure": {"cell": {"a": 4.64, "b": 3.836, "c": 10.759}, "sites": [["La", "2a", 0, 0, 0], ["Y", "2b", 0.5, 0, 0.2719], ["Pd", "2a", 0, 0, 0.726], ["Pd", "2b", 0.5, 0, 0.5544]], "relaxed_in": "r²SCAN", "starting_structure": "a calculated one from the Open Quantum Materials Database"}, "ground_state": {"method": "r²SCAN", "program": "our DFT code", "energy_above_hull_meV_per_atom": 11, "magnetic_order": "none"}, "notes_on_the_results": {"notes": ["Within 1.5 eV of the Fermi level the density of states, per eV and atom and averaged over about 0.1 eV, is highest (1.33) at +1.15 eV. Within 1.5 eV of the Fermi level it is lowest (0.051) at −1.20 eV.", "The remaining notes are on the crystal's structure and ground state.", "Another structure of this formula, one built by analogy with a form of LaThPd₂, in space group P2_1/m, lies 5 meV per atom below the crystal."]}, "run_times": {"this_property": ["Our DFT code, r²SCAN single point with density of states (4 atoms, 800 k-points, 4,536-point k-mesh for the density of states): 20 s on 16 vCPUs (AMD EPYC)."]}}